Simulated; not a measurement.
{"property": "core-level binding energies and their shifts (XPS)", "surface": "bare Ru(0001)", "species": "HexSH (hexanethiol), after a reaction on the surface. It is split into C6H13S (bonded to the surface's Ru) and H (bonded to the surface's Ru). Within the adsorbate 1 S–H bond opened.", "structure_from": "r²SCAN+rVV10 in our DFT code relaxed it, after a search with a learned potential. That search was for the whole adsorbate and met this product on the way, so other products may lie lower, and the barrier to it wasn't calculated. In that functional it lies at -3.81 eV from the clean slab and the free adsorbate.", "series": ["Core levels of the products of the adsorption of H2S and the thiols, RSH, on bare Ru(0001), changing the group R", "Core levels of the products of the adsorption of HexSH on the close-packed faces of bare metals, changing the metal", "Core levels of the products of the adsorption of HexSH on the metals, nitrides and oxides that meet in selective deposition, changing the surface", "Core levels of the products of the adsorption of HexSH on Ru(0001), changing how the surface is ended"], "slab": "The slab was cut from the bulk crystal, with 4 atomic layers. The lowest 2 are held at the bulk's places. Here its cell has 64 Ru, 6 C, S and 14 H in all, on 1.01 nm², which makes 0.99 of the added species per nm².", "definition": "A binding energy is the energy that takes one electron out of that atom's core shell, with the other electrons relaxed and the nuclei held, as in the main line of an X-ray photoelectron spectrum (XPS). It counts from the Fermi level. For a shift from a gas, the clean face's work function is added. A shift is this line less the other, so that a positive one is a higher binding energy. Its initial-state part is the change in the depth of the shell's Kohn–Sham level without a hole, and its final-state part is the rest, which is negative where the hole is better screened. Satellites, multiplets and vibrations are left out.", "method": "Plane-wave PAW DFT in VASP 6.6.1, in r²SCAN, RPBE and PBEsol, all on that one structure, with a cutoff of 450 eV, real-space projectors, Gaussian smearing of 0.15 eV, a shifted 3×3 mesh, and the Coulomb kernel cut off across the vacuum. The PAW files are Ru, C, S_GW and H. Each energy is the difference of two self-consistent total energies, with and without the hole (ΔSCF). The hole is spherical and has no spin, and the rest of the core is frozen. The runs have no spin. The electron goes to the Fermi level. Our own classical correction, for a charge and its mirror image with the calculated dipole, takes out the repulsion of the hole's periodic images. Charges are Bader's, from critic2, and count the hole's own. They're only a rough guide to a shift, since a hole makes its atom's basin swell, and the border between two atoms of one element moves easily. So a species' gain of Bader electrons overstates what the hole draws from the slab, most of all where its atom is bonded to the surface. A bond here is a distance within about 0.4 Å of the sum of two covalent radii.", "scale": "The calculation gives only differences, so each functional is made to match one measured line of each element, which no shift depends on: S 2p3/2 at 170.2 eV in H2S gas (as given by Jolly, 1980); C 1s at 290.84 eV in CH4 gas (as given by Wang and Chong, 2025); Ru 3d5/2 at 280 eV from the Fermi level in ruthenium (as given by the X-Ray Data Booklet).", "known_errors": "Our lab check was on faces of metals, clean and with atoms or small molecules. r²SCAN missed 19 measured shifts of the substrate's own top atoms by 0.07 eV on average, or 20% of their mean size (RPBE by 0.06 eV and PBEsol by 0.06 eV), and by 0.1 at most, and had the right sign in 15 of the 15 of 0.2 eV or more. It missed 34 binding energies by 0.20 eV on average, or 0.05% (RPBE by 0.26 eV and PBEsol by 0.27 eV), and by 0.7 at most. In a change of those from one species or surface to another it missed by 0.29 eV, or 23% of the changes' mean size. That met our own marks. It had no case like this one, with such a species on this sort of substrate, so these values' errors may be larger. On the molecules by which we chose the PAW files, r²SCAN's shifts differed on average from those of all-electron PySCF, whose whole core relaxes, by 0.29 eV for S (6%; 6 molecules; 0.05 eV in the final-state part alone), 0.05 eV for C (1%; 10 molecules; 0.03 eV in the final-state part alone) and 0.34 eV for Ru (5%; 3 molecules; 0.07 eV in the final-state part alone). In tests on Al, Cu or Ru, a line moved by 0.02 eV on average and 0.07 at most with the holes twice as far apart, at the same coverage (6 holes, in PBEsol); by 0.01 eV on average and 0.02 at most with a finer k-mesh (6 holes, in PBEsol); by 0.04 eV on average and 0.14 at most with a cutoff of 600 eV and exact projectors (6 holes, in r²SCAN). At the top of a tall species the holes' distance moved one by 0.11 eV. No thicker slab of a metal was tested. No shift of a surface species from a free molecule was checked against measurements, and such a one also has the error of the face's vacuum level. The lines are for this coverage, and include the field of the species in the other cells. In three PBEsol tests outside metals, a quarter of the coverage moved a line by 0.14 to 0.37 eV, or 14 to 27% of the species' change to the vacuum level. A line also depends on its structure: bonds 0.02 Å shorter moved one molecule's Hf 4f by 0.22 eV.", "substrate": {"about": "Its own lines are of a hole in a supercell of 96 atoms of the bulk crystal, at the slab's calculated lattice. The scales' crystals have lattices of their own, so even a pure metal's line can differ a little from the one that sets its scale.", "binding_energy_eV": {"Ru 3d5/2": {"r²SCAN": 279.99, "RPBE": 280.0, "PBEsol": 279.99}}, "clean_face's_work_function_eV": {"r²SCAN": 5.05, "RPBE": 4.87, "PBEsol": 5.17}, "work_function_with_the_species_in_r²SCAN_eV": 3.86}, "lines": [{"line": "S 2p3/2", "atom": "S1", "which_is": "S in C6H13S, bonded to C, and to 3 Ru of the surface", "atoms_like_it_with_itself": 1, "bond_lengths_ang": {"C": [1.85], "surface Ru": [2.28, 2.3, 2.31]}, "height_over_the_clean_face's_outermost_heavy_atom_ang": 1.7, "binding_energy_eV": {"r²SCAN": 162.74, "RPBE": 162.79, "PBEsol": 162.87}, "in_r²SCAN": {"bader_charge_without_and_with_the_hole_e": [-0.34, -0.36], "species'_gain_of_bader_electrons_with_the_hole": 0.89, "correction_for_the_hole's_images_already_included_eV": 0.0}}, {"line": "C 1s", "atom": "C2", "which_is": "C in C6H13S, bonded to 2 H, C and S", "atoms_like_it_with_itself": 1, "bond_lengths_ang": {"H": [1.09, 1.09], "C": [1.52], "S": [1.85]}, "height_over_the_clean_face's_outermost_heavy_atom_ang": 3.5, "binding_energy_eV": {"r²SCAN": 284.87, "RPBE": 284.86, "PBEsol": 284.89}, "in_r²SCAN": {"bader_charge_without_and_with_the_hole_e": [-0.11, -1.06], "species'_gain_of_bader_electrons_with_the_hole": 0.72, "correction_for_the_hole's_images_already_included_eV": -0.05}}, {"line": "C 1s", "atom": "C3", "which_is": "C in C6H13S, bonded to 2 H and 2 C", "atoms_like_it_with_itself": 4, "bond_lengths_ang": {"H": [1.1, 1.11], "C": [1.52, 1.52]}, "height_over_the_clean_face's_outermost_heavy_atom_ang": 3.3, "binding_energy_eV": {"r²SCAN": 284.32, "RPBE": 284.31, "PBEsol": 284.24}, "in_r²SCAN": {"bader_charge_without_and_with_the_hole_e": [0.06, -1.07], "species'_gain_of_bader_electrons_with_the_hole": 0.41, "range_of_the_like_atoms'_initial-state_shifts_from_this_one_eV": [-0.1, 0.38], "correction_for_the_hole's_images_already_included_eV": -0.08}}, {"line": "C 1s", "atom": "C4", "which_is": "C in C6H13S, bonded to 3 H and C", "atoms_like_it_with_itself": 1, "bond_lengths_ang": {"H": [1.09, 1.09, 1.1], "C": [1.52]}, "height_over_the_clean_face's_outermost_heavy_atom_ang": 3.5, "binding_energy_eV": {"r²SCAN": 284.46, "RPBE": 284.46, "PBEsol": 284.33}, "in_r²SCAN": {"bader_charge_without_and_with_the_hole_e": [-0.04, -1.11], "species'_gain_of_bader_electrons_with_the_hole": 0.39, "correction_for_the_hole's_images_already_included_eV": -0.1}}, {"line": "Ru 3d5/2", "atom": "Ru5", "which_is": "surface Ru bonded to H and 9 Ru, and to S of the species", "atoms_like_it_with_itself": 1, "bond_lengths_ang": {"H": [1.83], "Ru": "2.62 to 2.78", "species S": [2.3]}, "height_over_the_clean_face's_outermost_heavy_atom_ang": 0.1, "binding_energy_eV": {"r²SCAN": 279.77, "RPBE": 279.78, "PBEsol": 279.78}, "shifts": [{"from": "the substrate's own line", "eV": {"r²SCAN": -0.23, "RPBE": -0.21, "PBEsol": -0.21}, "initial-state_part_in_r²SCAN_eV": -0.21, "final-state_part_in_r²SCAN_eV": -0.02}], "in_r²SCAN": {"bader_charge_without_and_with_the_hole_e": [0.12, -0.19], "correction_for_the_hole's_images_already_included_eV": 0.0}}, {"line": "Ru 3d5/2", "atom": "Ru6", "which_is": "surface Ru bonded to H and 9 Ru", "atoms_like_it_with_itself": 2, "bond_lengths_ang": {"H": [1.91], "Ru": "2.57 to 2.74"}, "height_over_the_clean_face's_outermost_heavy_atom_ang": 0.0, "binding_energy_eV": {"r²SCAN": 279.65, "RPBE": 279.66, "PBEsol": 279.68}, "shifts": [{"from": "the substrate's own line", "eV": {"r²SCAN": -0.34, "RPBE": -0.33, "PBEsol": -0.32}, "initial-state_part_in_r²SCAN_eV": -0.27, "final-state_part_in_r²SCAN_eV": -0.07}], "in_r²SCAN": {"bader_charge_without_and_with_the_hole_e": [0.02, -0.26], "correction_for_the_hole's_images_already_included_eV": 0.0}}, {"line": "Ru 3d5/2", "atom": "Ru7", "which_is": "surface Ru bonded to 9 Ru, and to S of the species", "atoms_like_it_with_itself": 2, "bond_lengths_ang": {"Ru": "2.59 to 2.80", "species S": [2.31]}, "height_over_the_clean_face's_outermost_heavy_atom_ang": 0.0, "binding_energy_eV": {"r²SCAN": 279.71, "RPBE": 279.72, "PBEsol": 279.73}, "shifts": [{"from": "the substrate's own line", "eV": {"r²SCAN": -0.29, "RPBE": -0.28, "PBEsol": -0.26}, "initial-state_part_in_r²SCAN_eV": -0.26, "final-state_part_in_r²SCAN_eV": -0.03}], "in_r²SCAN": {"bader_charge_without_and_with_the_hole_e": [0.04, -0.25], "correction_for_the_hole's_images_already_included_eV": 0.0}}], "agreement_of_the_functionals": {"shifts_whose_sign_they_agree_on": 3, "shifts_whose_sign_they_disagree_on": 0, "their_mean_span": "0.02 eV, or 7% of the shifts' mean size"}, "clean_face's_top_atoms'_binding_energies_in_r²SCAN_eV": ["Ru bonded to 9 Ru, 0.0 Å deep: 279.65", "Ru bonded to 12 Ru, 2.0 Å deep: 280.16"], "structure": {"about": "In Å, with z along the outward normal. The atoms with lines are numbered, and the rest of the species and the slab's nearest atoms follow.", "cell_ang": [[10.788, 0.0, 0.0], [-5.394, 9.343, 0.0], [0.0, 0.0, 22.0]], "atoms": ["S1 0.00 0.00 0.00", "C2 -0.15 -0.30 1.82", "C3 -1.50 -5.24 1.62", "C4 -2.64 -6.22 1.82", "Ru5 -1.43 -0.78 -1.62", "Ru6 -2.78 -3.13 -1.68", "Ru7 -0.05 1.63 -1.64", "C -1.88 -3.80 1.96", "C -0.74 -2.80 1.77", "C -1.17 -1.39 2.13", "H -2.36 -7.23 1.50", "H -3.52 -5.92 1.24", "H -2.94 -6.27 2.87", "H -1.17 -5.27 0.56", "H -0.62 -5.55 2.18", "H -2.73 -3.50 1.33", "H -2.24 -3.76 3.00", "H -0.42 -2.83 0.71", "H 0.14 -3.10 2.35", "H -1.38 -1.34 3.21", "H -2.11 -1.14 1.63", "H -0.44 0.67 2.24", "H 0.86 -0.55 2.15", "H -2.76 -1.54 -0.61", "Ru -1.41 -5.43 -1.69", "Ru 1.34 -0.80 -1.66", "Ru -0.04 -3.14 -1.70", "Ru -2.75 -4.66 -3.74", "Ru -4.10 -2.33 -3.74", "Ru -1.40 2.34 -3.74", "Ru -1.41 -2.32 -3.74", "Ru 1.29 2.35 -3.74", "Ru -2.75 0.00 -3.74", "Ru 1.28 3.92 -1.69", "Ru -1.41 3.91 -1.69", "Ru -0.05 0.01 -3.77", "Ru -5.46 -3.11 -1.69", "Ru -4.13 -0.76 -1.68", "Ru 2.68 1.58 -1.70", "Ru -2.79 1.60 -1.70", "Ru -4.09 3.91 -1.70", "Ru -5.44 1.55 -1.70"]}, "run_times": ["the ground state of a slab in VASP, in PBEsol and then RPBE and then r²SCAN (85 atoms): 1,220 s on 16 vCPUs (AMD EPYC).", "a core hole of a slab in VASP, in PBEsol and then RPBE and then r²SCAN, 7 runs (85 atoms): 1,153 to 2,211 s each on 16 vCPUs (AMD EPYC, Intel Xeon)."]}